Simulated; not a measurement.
{"formula": "Ba2YSbO6", "space_group": "Fm-3m", "property": "Mössbauer parameters", "of": {"nucleus": "121Sb"}, "method": {"name": "r²SCAN", "program": "dft", "known_error": "In our tests its isomer shifts missed 16 measured ones by 0.5 mm/s on average, and its quadrupole couplings missed 83 measured ones of various elements, three of them Sb's, by 10% in the median."}, "notes": ["The parameters are for atoms at rest. Velocities are for the γ ray of 37.13 keV.", "The isomer shift is against InSb, from the density at the nucleus by a straight line that is fitted to the measured shifts of 16 sites. In our tests that line put InSb itself at +0.47 mm/s, and not at zero. How well it ranks similar crystals hasn't been tested.", "The values leave out spin–orbit coupling.", "The remaining notes are on the crystal's structure and ground state.", "The gap in r²SCAN is typically 20 to 30% too narrow, by our tests."], "structure": {"cell": {"a": 8.434}, "sites": [["Ba", "8c", 0.25, 0.25, 0.25], ["Y", "4a", 0, 0, 0], ["Sb", "4b", 0.5, 0.5, 0.5], ["O", "24e", 0.2639, 0, 0]], "relaxed_in": "r²SCAN", "starting_structure": "a calculated one from the Materials Project"}, "values": {"sites": {"Sb": {"isomer_shift_mm_per_s": 8.43, "quadrupole_coupling_mm_per_s": 0}}}, "ground_state": {"method": "r²SCAN", "program": "dft", "energy_above_hull_meV_per_atom": 0, "magnetic_order": "none"}, "notes_on_the_results": {"notes": ["By Löwdin's projections, Sb's valence shell holds 0.94 s and 1.80 p electrons. These counts move charge from anions to cations, so they compare only between sites with like neighbours, and to about 0.03 electron. In a few test crystals an s electron was worth about −19 mm/s of shift, and a p electron +1.", "The remaining notes are on the crystal's structure and ground state.", "The crystal's relaxation began in space group Pn-3 with 40 atoms in the primitive cell, and ended within 0.03 Å of the higher symmetry of space group Fm-3m."]}, "run_times": {"this_property": ["r²SCAN single point with electric field gradients (10 atoms, 7×7×7 k-mesh): 6 s on 4 vCPUs (AMD EPYC).", "r²SCAN single point (10 atoms, 7×7×7 k-mesh): 7 s on 4 vCPUs (AMD EPYC).", "Together these used 52 vCPU-seconds."]}}